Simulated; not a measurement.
{"material": "amorphous Co₅₉B₂₆Fe₁₅", "nominal_atomic_percent": {"B": 26.0, "Co": 59.0, "Fe": 15.0}, "how_its_cells_were_made": "The learned potential PET-OMat-S 1.0 cooled 4 melts of about 100 atoms (starting temperature 2500 to 2700 K) at 68 to 74 K/ps, with its pressure corrected to DFT's, to 45% of their starting temperature, and then to 300 K in a few ps. VASP, in r²SCAN at one k-point, with collinear spin from a ferromagnetic start, then relaxed each glass's atoms and volume at 0 K. So fast a quench leaves more disorder than a real glass has, and the composition may really crystallise or unmix.", "cell": "Number 1 of 4. One cell's values scatter about the glass's.", "atoms_in_the_cell": {"B": 26, "Co": 58, "Fe": 15}, "structure": {"method": "A learned potential's quench, relaxed in r²SCAN by VASP.", "cubic_cell_side_angstrom": 9.802, "positions_angstrom": {"B": [[3.25, 1.59, 7.63], [8.6, 8.23, 2.48], [7.0, 4.25, 2.51], [6.86, 4.0, 8.33], [3.41, 3.68, 9.54], [2.02, 2.38, 6.64], [9.78, 3.3, 8.52], [0.67, 0.96, 5.09], [6.04, 1.49, 2.87], [9.0, 6.59, 8.44], [1.45, 1.28, 0.8], [2.43, 6.21, 2.79], [9.39, 5.34, 1.56], [6.25, 8.35, 8.44], [6.32, 2.65, 9.63], [1.97, 4.31, 0.36], [2.8, 3.81, 5.6], [9.6, 1.03, 1.44], [6.92, 1.23, 6.88], [2.22, 9.68, 4.76], [2.78, 8.19, 0.16], [8.41, 0.5, 7.46], [8.94, 2.86, 4.96], [6.23, 8.98, 4.67], [0.01, 7.04, 5.24], [1.24, 2.94, 2.85]], "Co": [[7.79, 4.37, 0.52], [5.63, 2.5, 7.57], [1.14, 2.94, 4.79], [8.29, 0.86, 5.32], [6.49, 7.98, 0.64], [5.26, 5.19, 3.35], [1.32, 4.72, 2.14], [5.95, 5.77, 1.27], [7.68, 1.98, 1.43], [0.71, 6.49, 7.1], [5.15, 7.33, 7.27], [4.23, 2.04, 3.2], [8.26, 8.47, 8.53], [9.01, 4.11, 3.13], [5.8, 1.11, 5.14], [0.35, 5.19, 9.45], [2.69, 5.5, 8.64], [3.49, 5.77, 6.26], [9.31, 4.97, 5.35], [5.53, 3.21, 1.63], [1.81, 2.6, 8.83], [3.81, 6.77, 4.09], [0.18, 9.14, 3.92], [3.4, 1.61, 5.36], [1.9, 1.03, 3.18], [6.88, 9.03, 6.58], [5.65, 0.38, 1.33], [4.1, 7.58, 1.7], [5.18, 4.37, 9.27], [3.24, 0.24, 1.39], [9.58, 8.91, 6.44], [8.28, 9.47, 0.95], [1.92, 0.19, 6.74], [8.59, 4.7, 7.69], [1.65, 5.51, 4.69], [4.55, 9.02, 9.4], [3.64, 5.12, 1.32], [8.01, 6.76, 6.58], [4.04, 8.72, 5.55], [7.1, 2.74, 3.83], [1.89, 7.79, 5.44], [3.61, 3.58, 7.41], [6.06, 7.81, 2.94], [2.34, 8.33, 3.11], [0.27, 6.79, 3.09], [4.5, 6.69, 9.39], [2.7, 2.7, 1.43], [8.03, 2.4, 8.55], [5.83, 5.05, 6.9], [9.37, 1.71, 3.28], [1.71, 6.78, 0.98], [4.33, 1.83, 9.47], [7.4, 0.12, 3.2], [7.43, 3.15, 6.22], [5.0, 3.55, 5.22], [7.1, 4.97, 4.76], [8.84, 7.05, 0.71], [0.03, 2.01, 6.86]], "Fe": [[4.75, 0.22, 7.32], [2.38, 0.2, 9.02], [1.2, 4.29, 6.98], [0.79, 8.01, 8.91], [3.17, 4.08, 3.58], [6.71, 0.52, 9.0], [0.86, 9.02, 1.38], [4.49, 9.56, 3.44], [6.93, 6.25, 8.8], [0.08, 3.0, 0.88], [5.89, 6.91, 5.17], [2.89, 7.82, 7.68], [7.74, 6.2, 2.74], [9.74, 0.75, 9.09], [8.08, 7.93, 4.52]]}}, "density": {"method": "The volume that VASP's r²SCAN gave after the learned potential's quench.", "known_error": "Against 31 measured amorphous metals it was 3% high on average, and its root-mean-square error in a change was 9%.", "g_per_cm3": 8.0}}